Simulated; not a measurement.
{"formula": "Bi2O3", "space_group": "P2_1/c", "property": "sound speeds, the Debye temperature, and rough estimates of the thermal conductivity", "method": {"name": "Christoffel's equation for sound, starting from the crystal as relaxed in PBE", "program": "dft", "run_in": "PBE", "by_quantity": ["Debye temperature, longitudinal speed of sound, transverse speed of sound: PBE, from the elastic constants"], "in_general": "The elastic constants, from strained cells in the ground state's own method, give the speeds and the Debye temperature. Cahill's model gives the conductivity of a glass, and Slack's formula a rough one for the crystal, with no scattering calculated and the anharmonicity guessed from Poisson's ratio. In our test on 51 measured crystals, with r²SCAN's elastic constants, Slack's was typically off by a factor of 2.6, either way. The ground state's own program gives the stresses. Our own scripts fit the elastic constants to them, and apply the published formulas."}, "structure": {"cell": {"a": 5.932, "b": 8.364, "c": 7.574, "beta": 112.69}, "sites": [["Bi", "4e", 0.0249, 0.1812, 0.3643], ["Bi", "4e", 0.4597, 0.5384, 0.7232], ["O", "4e", 0.2316, 0.5299, 0.9887], ["O", "4e", 0.2654, 0.5513, 0.3744], ["O", "4e", 0.2771, 0.1988, 0.2077]], "relaxed_in": "PBE", "starting_structure": "a measured one from the Crystallography Open Database"}, "values": {"longitudinal_sound_speed_of_a_polycrystal_in_km/s": 3.01, "shear_sound_speed_of_a_polycrystal_in_km/s": 1.75, "Debye_mean_of_the_sound_speeds_in_km/s": 1.91, "highest_sound_speed_in_any_direction_in_km/s": 3.84, "lowest_sound_speed_in_any_direction_in_km/s": 1.33, "acoustic_impedance_of_a_polycrystal_in_MRayl": 26.9, "Debye_temperature_from_the_elastic_constants_in_K": 219, "least_lattice_thermal_conductivity_at_300_K_by_Cahill's_model_in_W/(m_K)": 0.52, "lattice_thermal_conductivity_at_300_K_by_Slack's_formula_in_W/(m_K)": 1.7}, "notes_on_the_results": {"notes": ["Sound, from the elastic constants by the DFT code's PBE: in a polycrystal 3.01 km/s lengthwise and 1.75 in shear, from a bulk modulus of 44.5 GPa, a shear modulus of 27.3 GPa and a density of 8.93 g/cm³. Its acoustic impedance is 26.9 MRayl.", "The three waves' speeds in km/s are 3.20, 2.01 and 1.85 along a; 2.36, 2.04 and 1.55 along b; 3.36, 1.86 and 1.56 along c. Over all directions they range from 1.33 to 3.84.", "Debye temperature: 219 K, from a mean speed of 1.91 km/s, which is over the single crystal's directions and weights the slowest waves most.", "Cahill's model gives 0.52 W/(m K) at 300 K for the conductivity that its lattice would have as a glass, which is roughly the least that it could have.", "Slack's formula gives 1.7 W/(m K) at 300 K, for 20 atoms in the primitive cell and a Grüneisen parameter of 1.48, which is only guessed from Poisson's ratio, 0.25. No scattering of phonons was calculated."]}, "run_times": {"this_calculation": ["PBE relaxation in a fixed cell for the elastic constants, 9 runs (20 atoms, 60 k-points): from 10 s (1 step) to 79 s (7 steps) on 16 vCPUs (AMD EPYC), summing to 4.2 min."]}}